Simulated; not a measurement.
{"formula": "Ba2SmReO6", "space_group": "Fm-3m", "property": "magnetic moments under pressure", "method": {"name": "r²SCAN, from cells of slightly less and more volume with the shape and atoms relaxed, at 0 K", "program": "our DFT code", "known_error": "In our tests of r²SCAN on three strongly magnetic metals, the net moment's fall with pressure was within 12% of the measured one in two of them, but three times too small in YFe₂, and in 29 crystals whose d ln m/d ln V was 1 or more, another meta-GGA found no magnetic order in half, and typically differed by a factor of two in the rest; none of those tests used our PAW files with 4f in the core."}, "notes": ["The values leave out spin–orbit coupling.", "The remaining notes are on the crystal's structure and ground state.", "Sm is calculated as trivalent, with its 4f electrons held in the core, so their moment and levels are left out. Its PAW file is pslibrary's, regenerated with an added f projector that was set by agreement with VASP.", "Without a U, r²SCAN can turn an insulating oxide or halide with moments into a metal.", "The ground state's values with spin–orbit coupling are our DFT code's without it, plus the changes that VASP finds in r²SCAN, since our DFT code can't add it with our PAW files that hold 4f electrons in the core.", "The magnetic orders were compared without spin–orbit coupling, which is strong on Re, and can change which is lowest.", "r²SCAN can give a metal moments that are too large, or that the real one lacks, and can choose the wrong order."], "caution": "The crystal's structure or ground state is in some doubt; see the notes after the results.", "values": {"log_moment_slope_with_log_volume": 0.41, "hydrostatic_bulk_modulus_GPa": 150}, "structure": {"cell": {"a": 8.483}, "sites": [["Ba", "8c", 0.25, 0.25, 0.25], ["Sm", "4a", 0, 0, 0], ["Re", "4b", 0.5, 0.5, 0.5], ["O", "24e", 0.269, 0, 0]], "relaxed_in": "r²SCAN", "starting_structure": "a calculated one from the Materials Project"}, "ground_state": {"method": "r²SCAN", "program": "our DFT code", "energy_above_hull_meV_per_atom": 0, "magnetic_order_without_4f_moments": "antiferromagnetic"}, "notes_on_the_results": {"notes": ["With 2% less and more volume (steps of 0.02 in ln V), and the shape and atoms relaxed, in the same magnetic order, the pressure changes by +3.14 and −2.87 GPa, which is a bulk modulus of 150 GPa.", "The integral of the spin density's size, which is 0.19 μB per atom, changes by −0.84% when squeezed and by +0.80% when stretched, so d ln m/d ln V is 0.41.", "The remaining notes are on the crystal's structure and ground state.", "The Re ions lie on a symmetry axis and, by a rough count from the net moment, may have their d level partly filled. Uniform strains that split it led to no clearly lower state, but no run started from a Jahn–Teller distortion that alternates from ion to ion. So r²SCAN could have missed a gap that needs such a distortion, or an order of the orbitals or charges."]}, "run_times": {"this_property": ["Our DFT code, r²SCAN relaxation in a fixed cell, 5 runs (20 atoms, 338 k-points, spin-polarised): from 26 s (1 step) to 56 s (4 steps) on 16 vCPUs (AMD EPYC), summing to 3.3 min."]}}